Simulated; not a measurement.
{"material": "A stack of MoS₂, WS₂ and MoS₂, from the bottom, stacked as AbA BcB CbC", "series": ["A stack of MoS₂, WS₂ and MoS₂, from the bottom: the stacking changes"], "method": "Plane-wave PAW DFT in VASP, with static nuclei and a dipole correction, for a free-standing stack. It's relaxed in r²SCAN+rVV10 at 380 eV and 12×12 k-points, and again in each of rev-vdW-DF2, optB86b-vdW and LDA, on that method's own lattice. The layers are strained to one lattice, at which their tensions cancel, so there is no moiré. HSE06-D3(BJ) gives single points on the r²SCAN+rVV10 structures, at 350 eV and 9×9 k-points. Levels are generalised Kohn–Sham ones, on the mesh and the lines of symmetry, or for HSE06 on its mesh and at the main method's edges and valleys. Spin–orbit coupling is left out unless it's named, and starts with spin were tried in r²SCAN+rVV10. Each layer's type of structure is assumed, and it may never have been made in that form. The stacking is chosen, and keeps its threefold symmetry. It needn't be the lowest. The FFT grids are set by hand, so that compared runs share them, and VASP warns wherever one is under its accurate size.", "definitions": "A stacking's letters are its planes' sites from the bottom, with capitals for the anions and a space between layers. Two layers are parallel if the sites run the same way from the first plane of each to its second. The binding energy is against the layers alone on the same lattice, per area of one interface, and a spacing is between the facing planes of atoms. The potential's step is the electrostatic potential in the vacuum above less that below, and so is positive where the dipole points up. An electron's vacuum level is that much higher below than above. The polarisation is the dipole per area, which is ε₀ times the step. The moved electrons are those that cross the middle of a gap as the layers are put together.", "known_errors": ["Against measurements, r²SCAN+rVV10's mean absolute error, as a share of their mean, is 16% for the steps of BN's and four dichalcogenides' parallel stacks of 2 to 6 layers (chiefly Wang et al., arXiv:2108.07659, and Cao et al., arXiv:2407.20303; 14 values, mostly too low; 18% in changes between like cases, with 13 of 16 the right way; mark met); 0.3% for hexagonal layers' lattice constants, against their bulk crystals' (11 values, mostly too high; 2.2% in changes between like cases, with 53 of 53 the right way; mark met); 1.6% for the distances between layers' middles, against their bulk crystals' (13 values, mostly too high; 3.4% in changes between like cases, with 67 of 67 the right way; mark met). The marks are our own, and were set beforehand.", "r²SCAN+rVV10's steps are 10% off measured ones in bilayers and 20% in thicker stacks, for BN and dichalcogenides. It puts MoS₂'s above those of WS₂, MoSe₂ and WSe₂, where the one study of all four puts it lowest.", "The LDA has no long-range dispersion. Its binding energies in an early sample of bilayers differ from r²SCAN+rVV10's by 34% (144 cases, mostly below, and 50% at worst).", "Band edges and gaps weren't checked against measurements. These methods' gaps, HSE06's included, are usually under a free layer's quasiparticle gap."], "layers": [{"layer": "MoS₂", "structure": "trigonal prismatic (H)", "r²SCAN+rVV10": {"own_lattice_constant_A": 3.171, "strain_percent": 0.02, "size_of_its_own_step_V": 0.0}}, {"layer": "WS₂", "structure": "trigonal prismatic (H)", "r²SCAN+rVV10": {"own_lattice_constant_A": 3.173, "strain_percent": -0.04, "size_of_its_own_step_V": 0.0}}], "each_layer_against_the_one_below": ["parallel", "antiparallel"], "lattice_constant_A": {"r²SCAN+rVV10": 3.172, "rev-vdW-DF2": 3.166, "optB86b-vdW": 3.164, "LDA": 3.124}, "binding_energy_meV_per_A2": {"r²SCAN+rVV10": 22.03, "LDA": 12.51}, "spacings_from_the_bottom_A": {"r²SCAN+rVV10": [3.116, 3.126], "rev-vdW-DF2": [3.038, 3.051], "optB86b-vdW": [3.057, 3.065], "LDA": [2.921, 2.934]}, "potential's_step_mV": {"r²SCAN+rVV10": -54.0, "rev-vdW-DF2": -60.5, "optB86b-vdW": -56.9, "LDA": -80.1, "HSE06-D3(BJ)": -49.3}, "methods_agree_on_its_sign": "yes", "polarisation_pC_per_m": {"r²SCAN+rVV10": -0.478, "rev-vdW-DF2": -0.536, "optB86b-vdW": -0.504, "LDA": -0.709, "HSE06-D3(BJ)": -0.437}, "electrons_moved_up_across_each_gap_1e12_per_cm2": {"r²SCAN+rVV10": [0.69, 0.98]}, "gap_eV": {"r²SCAN+rVV10": 1.055, "rev-vdW-DF2": 1.045, "rev-vdW-DF2 with spin–orbit coupling": 1.02, "optB86b-vdW": 1.074, "LDA": 0.968, "HSE06": 1.438}, "valence_and_conduction_edges_against_the_vacuum_above_eV": {"r²SCAN+rVV10": [-5.496, -4.441], "rev-vdW-DF2": [-5.525, -4.48], "rev-vdW-DF2 with spin–orbit coupling": [-5.519, -4.499], "optB86b-vdW": [-5.495, -4.421], "LDA": [-5.448, -4.481], "HSE06": [-5.708, -4.27]}, "their_places": {"r²SCAN+rVV10": ["Γ, with 16%, 66% and 18% on the layers from the bottom", "K, with 100%, 0% and 0% on the layers from the bottom"], "rev-vdW-DF2 with spin–orbit coupling": ["Γ, with 17%, 65% and 18% on the layers from the bottom", "0.53 of the way from Γ to K, with 47%, 32% and 21% on the layers from the bottom"], "HSE06": ["Γ, with 16%, 67% and 17% on the layers from the bottom", "K, with 100%, 0% and 0% on the layers from the bottom"]}, "r²SCAN+rVV10_structure": {"cell_A": [[2.747, -1.586, 0.0], [2.747, 1.586, 0.0], [0.0, 0.0, 30.0]], "fractional_positions": {"S": "0.0000 0.0000 0.2400; 0.0000 0.0000 0.3438; 0.3333 0.3333 0.4477; 0.3333 0.3333 0.5521; 0.6667 0.6667 0.6563; 0.6667 0.6667 0.7602", "Mo": "0.3333 0.3333 0.2919; 0.3333 0.3333 0.7082", "W": "0.6667 0.6667 0.4999"}}, "run_times": ["r²SCAN+rVV10 relaxation in VASP, 8 runs (3 atoms): 49 to 117 s each on 8 vCPUs (AMD EPYC, Intel Xeon).", "r²SCAN+rVV10 relaxation in VASP, 5 runs (3 to 9 atoms): 91 to 400 s each on 16 vCPUs (AMD EPYC).", "r²SCAN+rVV10 single point and bands in VASP (9 atoms): 338 s on 16 vCPUs (AMD EPYC).", "rev-vdW-DF2 relaxation in VASP, 11 runs (3 to 9 atoms): 27 to 298 s each on 8 vCPUs (AMD EPYC, Intel Xeon).", "rev-vdW-DF2 single point and bands in VASP (9 atoms): 112 s on 16 vCPUs (AMD EPYC).", "rev-vdW-DF2 single point and bands with spin–orbit coupling in VASP (9 atoms): 393 s on 32 vCPUs (AMD EPYC).", "optB86b-vdW relaxation in VASP, 11 runs (3 to 9 atoms): 33 to 173 s each on 8 vCPUs (AMD EPYC, Intel Xeon).", "optB86b-vdW single point and bands in VASP (9 atoms): 721 s on 16 vCPUs (AMD EPYC).", "LDA relaxation in VASP, 11 runs (3 to 9 atoms): 14 to 174 s each on 8 vCPUs (AMD EPYC, Intel Xeon).", "LDA single point and bands in VASP (9 atoms): 79 s on 16 vCPUs (Intel Xeon).", "r²SCAN+rVV10 single points with spin in VASP (9 atoms): 698 s on 16 vCPUs (AMD EPYC).", "r²SCAN+rVV10 single points of the layers, together and alone, in VASP (9 atoms): 382 s on 16 vCPUs (AMD EPYC).", "HSE06-D3(BJ) single point in VASP (9 atoms): 2,792 s on 32 vCPUs (AMD EPYC)."]}